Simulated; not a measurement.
{"formula": "Cu2InGaSe4", "space_group": "I-4", "property": "large polarons", "method": {"name": "r²SCAN, by Fröhlich's model and Feynman's solution of it, from the band masses, the Born charges and the vibrations at Γ", "program": "dft", "known_error": "In our tests on six simple semiconductors and halides, the electrons' coupling lay within 20% of the value that follows from measurements in five (listed by Devreese, arXiv:cond-mat/0004497) and was half of it in CuCl (whose measured phonon we took from memory), and holes, edges of d or f bands and compounds of Pb, Bi or Po weren't tested."}, "notes": ["Spin–orbit coupling is left out. Where an edge is made of the levels of In or Se, other than s levels, it can change that carrier's mass severalfold, and the other values change with the mass.", "Masses are in electron masses, at the polar phonons' energy from each band edge, and α is the Fröhlich coupling. The model leaves out short-range forces, which can trap a carrier whatever its α.", "The remaining notes are on the crystal's structure and ground state.", "r²SCAN puts Cu's and Ag's filled d levels too high, so such a compound's gap is typically 0.6 to 1.1 eV too narrow, and can close."], "caution": "Some of these results are doubtful; see the notes after them.", "structure": {"cell": {"a": 5.702, "c": 11.402}, "sites": [["Cu", "2a", 0, 0, 0], ["Cu", "2c", 0, 0.5, 0.25], ["In", "2b", 0, 0, 0.5], ["Ga", "2d", 0, 0.5, 0.75], ["Se", "8g", 0.2337, 0.2356, 0.1309]], "relaxed_in": "r²SCAN", "starting_structure": "a calculated one from the Materials Project"}, "values": {"electron_frohlich_coupling": 0.099, "electron_polaron_binding_meV": 2.6, "electron_polaron_mass_m_e": 0.055, "hole_frohlich_coupling": 0.36, "hole_polaron_binding_meV": 9.7, "hole_polaron_mass_m_e": 0.78, "mean_longitudinal_polar_phonon_meV": 27}, "ground_state": {"method": "r²SCAN", "program": "dft", "energy_above_hull_meV_per_atom": 4, "magnetic_order": "none"}, "notes_on_the_results": {"notes": ["ε∞ is 10.59 and ε₀ is 13.3, and 1/ε∞ − 1/ε₀, as a mean over directions, is 0.0192. The longitudinal polar modes that screen most lie between 23 and 30 meV.", "Electrons, at Γ: the conductivity mass is 0.055, and α uses ⟨√m⟩² = 0.051. Summed over the polar modes, α is 0.10, and with a mean phonon of 27 meV the length √(ħ/2mω) is 53.0 Å. The polaron is bound by 2.6 meV, and its mass is 0.055.", "Holes, at Γ: the conductivity mass is 0.73, and α uses ⟨√m⟩² = 0.69, over 3 bands. Summed over the polar modes, α is 0.36, and with a mean phonon of 27 meV the length √(ħ/2mω) is 14.4 Å. The polaron is bound by 9.7 meV, and its mass is 0.78. By direction and band, the masses run from about 0.052 to 2.2 or more, so one mass stands for them only roughly.", "Each band within 0.12 eV of an edge is calculated out to 0.4 Å⁻¹ from it, and interpolated smoothly between the calculated directions. The conductivity mass is from the carriers' mean squared speed in those bands, by Boltzmann's weights. Their kT is set to two fifths of the phonons' energy, so that a parabolic band's current would be carried at that energy.", "For the coupling and the range of masses, a band is taken as a parabola in each direction, which understates α and the polaron's mass where it flattens further out. Where it doesn't reach the phonons' energy, the parabola is fitted where it comes nearest to that, and is rough. In the coupling, a split-off band counts by its Boltzmann factor at 300 K, or is left out if it's over 0.04 eV away and flat in some direction. A polaron's mass is the conductivity mass times the factor that Feynman's whole solution gives for the ellipsoid that best fits its band.", "With so narrow a calculated gap, ε∞ and a light band's mass can be far off, and the polarons' values with them."]}, "run_times": {"this_property": ["r²SCAN DFPT Γ-point phonons, permittivity and Born charges with their ground state (8 atoms, 200 k-points, 10×10×10 k-mesh for the density and further k-points of its own for the field's response): 2.6 min on 16 vCPUs (AMD EPYC).", "r²SCAN single point with band energies, 2 runs (8 atoms, 128 k-points): 19 s (bands at 49 k-points) and 1.7 min (bands at 169 k-points) on 4 vCPUs.", "Together these used 49 vCPU-minutes."]}}